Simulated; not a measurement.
{"formula": "Ti2MoPt", "space_group": "P4/mmm", "property": "optical response and colour of a metal", "method": {"name": "r²SCAN", "program": "dft", "known_error": "In our tests on 21 metals, its reflectance near 633 nm missed the measured one by 4 percentage points in the median, but by 19 to 28 in copper, TiN and AuAl₂, and in an earlier test by 38 in VN."}, "notes": ["The spectrum is that of independent particles, without local fields or spin–orbit coupling. The free electrons' damping isn't calculated, but taken as 0.1 eV. The transitions between bands are smeared by 0.1 eV, and their lifetimes, which would smooth peaks and dips, are left out.", "A reflectance is a flat surface's at normal incidence, and the colour is that of its mirror reflection in daylight. They and ε are means over polarisations. The film is free-standing and has that mean ε, and the sunlight is AM1.5G. The sphere is far smaller than the wavelength, and a value for a range is a mean over photon energy. The dip is the lowest clear local minimum from 390 to 750 nm, and its place is only rough.", "The lowest plasmon is taken as the first energy at which ε₁ rises through zero with an ε₂ under 2, or under 5 if that zero is sharp. The strongest peak of energy loss can lie far higher. Over 8 eV ε₁ often grazes zero, so the plasmon can be many eV wide, and another zero could have counted. Its energy hasn't been tested against measurement."], "values": {"unscreened_plasma_energy_of_free_electrons_eV": 5.04, "least_unscreened_plasma_energy_over_polarisations_eV": 4.24, "polarisation_of_plasmon_and_onset": "along c", "lowest_plasmon_eV": 11.22, "interband_onset_eV": null, "reflectance_percent": {"450 nm": 58, "550 nm": 62, "633 nm": 68, "650 nm": 68}, "permittivity_at_633_nm": {"ε1": -9.3, "ε2": 39}, "dip_in_reflectance": {"wavelength_nm": 410, "reflectance_percent": 52}, "interband_ε2": {"0.5 eV": 51, "0.75 eV": 37, "1 eV": 30, "1.25 eV": 34, "1.5 eV": 39, "2 eV": 36, "3 eV": 18, "5 eV": 12}, "plasmonic_quality_−ε1/ε2_at_633_nm": 0.24, "colour_CIELAB": {"L*": 83, "a*": 3, "b*": 5, "C*": 5}, "sunlight_absorbed_by_an_opaque_piece_percent": 37, "daylight_through_a_10_nm_film_percent": 15, "width_of_hyperbolic_range_eV": 0.0, "absorption_of_a_small_sphere_in_water_um2_per_um3": {"400 to 700 nm": 11, "700 to 1350 nm": 3.2}, "mean_interband_ε2_from_800_to_2500_nm": 37}, "structure": {"cell": {"a": 4.385, "c": 3.212}, "sites": [["Ti", "2e", 0, 0.5, 0.5], ["Mo", "1a", 0, 0, 0], ["Pt", "1c", 0.5, 0.5, 0]], "relaxed_in": "r²SCAN", "starting_structure": "a calculated one from the Open Quantum Materials Database"}, "ground_state": {"method": "r²SCAN", "program": "dft", "energy_above_hull_meV_per_atom": 30, "magnetic_order": "none"}, "notes_on_the_results": {"notes": ["The free electrons' plasma energy is 5.04 eV (4.2 across c and 6.3 along c). The plasmon is given for light polarised along c, where the crystal conducts best. That polarisation's ε₁ first rises through zero at 1.20 eV, but with an ε₂ of 30 that is too damped to count as a plasmon. The lowest zero that is sharp, or has little loss, is the plasmon at 11.22 eV.", "Up to 8 eV, the mean ε₂ of the transitions between bands has a local peak of 50 at 1.8 eV. For light polarised along c, the ε₂ of the transitions between bands is already over 1 at 0.3 eV, the lowest energy that is looked at, so no onset is given. A clear window, in which it stays under 1 just above the plasmon, is looked for only where the plasmon lies under 5 eV.", "The absorption of a small sphere of it in water has no strong, clear peak between 0.5 and 5 eV, but rises to 45 μm² per μm³ by 5 eV. The sphere's plasmon needs ε₁ near −3.5 and a small ε₂.", "From 0.76 eV to 1.20 eV, ε₁ is negative for one polarisation and positive for another, and that is the widest of several such stretches. But to count as hyperbolic it has to be larger in size than ε₂ in both, and no such range is 0.05 eV wide. Within that stretch it comes nearest at 1.02 eV, where ε is 13 + 35i across c and −10 + 27i along c.", "The remaining notes are on the crystal's structure and ground state.", "The crystal lies 30 meV per atom above another structure of this formula, one from the Materials Project in space group Fm-3m."]}, "run_times": {"this_property": ["r²SCAN single point with independent-particle optics (4 atoms, 882 k-points, 441-point k-mesh for the optics, 70 bands, k·p interpolation between the k-points): 34 s on 4 vCPUs (AMD EPYC)."]}}